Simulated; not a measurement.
{"formula": "VTe2", "space_group": "C2/m", "property": "magnetic ordering temperature, exchange couplings and magnons", "method": {"name": "r²SCAN linear response, with a classical Monte Carlo", "program": "The DFT code and UppASD 6.0.2"}, "notes": ["The spins are turned slightly, with all the electrons free to relax, and the energy is mapped on E = −Σ J e·e over pairs of unit vectors, so a positive J favours parallel spins.", "The Curie–Weiss temperature is much rougher than an ordering temperature, and can have the wrong sign where couplings compete.", "A coupling's neighbours are the number of such pairs that an atom of its first site has, on average.", "An element's sites are numbered as they come in the structure.", "The values leave out spin–orbit coupling.", "The remaining notes are on the crystal's structure and ground state.", "A real form can lie above another if it is made at high pressure or temperature. DFT can also misrank two forms, as r²SCAN puts rutile above anatase, and hcp Co above bcc.", "r²SCAN+rVV10 can give a metal moments that are too large, or that the real one lacks, and can choose the wrong order.", "r²SCAN's large moments on V made several metals' volumes over 5% too large in our tests."], "caution": "Some of these results are doubtful; see the notes after them.", "structure": {"cell": {"a": 14.32, "b": 3.788, "c": 9.067, "beta": 108.32}, "sites": [["V", "2a", 0, 0, 0], ["V", "4i", 0.3516, 0, 0.6946], ["Te", "4i", 0.0158, 0, 0.3064], ["Te", "4i", 0.2956, 0, 0.3733], ["Te", "4i", 0.3583, 0, 0.9842]], "relaxed_in": "r²SCAN+rVV10", "starting_structure": "a calculated one from the Materials Project"}, "values": {"curie_temperature_K": 315, "mean_field_temperature_K": 560, "curie_weiss_temperature_K": 558, "model_keeps_the_order": true, "magnon_bandwidth_meV": 361, "mean_spins_with_what_they_induce_μB": {"V1": 1.65, "V2": 1.41}, "chief_couplings": [{"pair": "V1–V2", "distance_Å": 3.47, "neighbours": 4, "J_meV": 39.1}, {"pair": "V1–V2", "distance_Å": 6.46, "neighbours": 2, "J_meV": 3.8}, {"pair": "V1–V1", "distance_Å": 3.79, "neighbours": 2, "J_meV": 5.1}, {"pair": "V2–V2", "distance_Å": 3.79, "neighbours": 2, "J_meV": -8.9}, {"pair": "V2–V2", "distance_Å": 4.25, "neighbours": 2, "J_meV": 13.5}, {"pair": "V2–V2", "distance_Å": 5.83, "neighbours": 1, "J_meV": -7.5}, {"pair": "V2–V2", "distance_Å": 6.95, "neighbours": 2, "J_meV": 6.3}, {"pair": "V2–V2", "distance_Å": 7.58, "neighbours": 2, "J_meV": 8.4}]}, "ground_state": {"method": "r²SCAN+rVV10", "program": "dft", "energy_above_hull_meV_per_atom": 93, "magnetic_order": "ferromagnetic", "kind_of_order_is_decided_in_this_method": false}, "notes_on_the_results": {"notes": ["In this calculation it is a metal. The moments on Te1 (0.13 μB), Te2 (0.10 μB) and Te3 (0.14 μB) count as induced, and not as spins. Induced moments are by Hirshfeld's partitioning.", "All of one atom's couplings add up to: V1 +185, V2 +119 meV. The model fades them out between 12 and 24 Å, and each sum is of the faded ones, though the chief couplings are given whole.", "In the model this order is stable against every small turn, so no spiral, canting or other order lies lower.", "In one direction its order has next to no stiffness, since its layers or chains are hardly coupled or since couplings cancel, and a lone layer or chain of such spins never quite orders. So the Monte Carlo's figure is only an estimate: the temperature at which the order spreads across the finite sample that was simulated, or across one of its layers. Whether and where the real crystal orders would depend on its anisotropy and on quantum fluctuations, which are left out.", "The magnons are from linear spin-wave theory without anisotropy, and the stiffness D of ħω = Dq² is 194 meV Å², the geometric mean of three principal values that run from 22 to 700. That is an exchange stiffness A of 1.5 pJ/m. But the long waves depend too much on distant couplings for that to be given as a value. The higher magnons would be broadened by the electrons' spin flips.", "The response is on a k-mesh of 480 points, with a smearing of 0.1 eV.", "A metal's distant couplings converge slowly. In our test on 142 metals of up to 16 atoms, by the force theorem, a k-mesh 1.5 times as fine, with the couplings faded out by 36 Å, changed the mean-field temperature by a median 1%. It changed those stiffnesses and magnon speeds that we would give as values by a median 3%, and one in ten by over 14%, and it reversed the order's stability against small turns in 9 of the metals.", "The remaining notes are on the crystal's structure and ground state.", "The crystal lies 93 meV per atom above another structure of this formula, one built by analogy with a form of MnTe₂, in space group Pa-3.", "The magnetic order is undecided, since the lowest states are too close to rank with confidence."]}, "run_times": {"this_property": ["r²SCAN single point (9 atoms, 60 k-points, spin-polarised, light settings): 30 s on 4 vCPUs (AMD EPYC).", "r²SCAN single point with exchange couplings (9 atoms, 480 k-points, spin-polarised): 6.6 min on 8 vCPUs (Intel Xeon).", "UppASD, classical Heisenberg Monte Carlo temperature scan with the model's ground state and spin waves (3 spins and 1,136 couplings per cell, supercells of some thousands of spins): 7.2 min on 2 vCPUs (AMD EPYC).", "Together these used 69 vCPU-minutes."]}}